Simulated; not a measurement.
{"formula": "MgAg3Au", "space_group": "Cmcm", "property": "orbital make-up of the electronic states", "method": {"name": "r²SCAN, with Löwdin's projections of the states", "program": "our DFT code", "known_error": "In our tests on 61 crystals, our DFT code and VASP agreed within 0.05 eV on a centre and 1 point on a share nine times in ten, but another choice of orbitals often changes a share by 10 to 60% of itself, and typically moves a centre by 0.1 eV, or by 0.3 for an early metal's d and 0.7 for a metal's p."}, "notes": ["Our DFT code projects the states on free atoms' orbitals, made orthogonal by Löwdin's method, and our own script averages over energy, so counts and shares are approximate.", "A shell's centre is the mean energy of the middle 80% of its filled states, over all its element's atoms, and its marks are the means around their 10% and 90% points. Its count includes its share of the bonds, so a formally empty shell has one too.", "Energies are from the Fermi level, and states are counted down to −12 eV. A shell may have gaps between its marks, so its centre is a mean and needn't be a level. Weight in a distant band can pull a mark far out, and the centre too.", "Densities of states are of both spins, and are converged to about 5%, except beside narrow peaks and in dips. Those at the Fermi level are averaged over about 0.1 eV, so beside a steep edge they take in its tail.", "These states are calculated without spin–orbit coupling, which would split Au 5d."], "caution": "Some of these results are doubtful; see the notes after them.", "structure": {"cell": {"a": 4.103, "b": 21.168, "c": 3.987}, "sites": [["Mg", "4c", 0, 0.1501, 0.25], ["Ag", "4c", 0, 0.5494, 0.25], ["Ag", "4c", 0, 0.7501, 0.25], ["Ag", "4c", 0, 0.9497, 0.25], ["Au", "4c", 0, 0.3508, 0.25]], "relaxed_in": "r²SCAN", "starting_structure": "a calculated one from the Alexandria database"}, "values": {"filled_shells": {"Ag 4d": {"electrons_per_atom": 9.9, "centre_eV": -4.97, "lower_mark_eV": -6.3, "upper_mark_eV": -3.6}, "Au 5d": {"electrons_per_atom": 9.8, "centre_eV": -4.76, "lower_mark_eV": -6.2, "upper_mark_eV": -3.4}}, "states_at_the_fermi_level_per_eV_per_atom": 0.26, "mean_states_per_eV_per_atom_in_ranges_from_the_fermi_level": {"−1.5 to 0 eV": 0.26, "−0.3 to 0 eV": 0.25, "0 to 0.3 eV": 0.28, "0 to 1.5 eV": 0.26}, "shares_at_the_fermi_level_percent": {"Ag 4d": 8, "Au 5d": 4, "the rest": 88}, "states_at_the_fermi_level_per_eV_per_atom_of_its_element": {"Ag 4d": 0.036, "Au 5d": 0.046}}, "ground_state": {"method": "r²SCAN", "program": "our DFT code", "energy_above_hull_meV_per_atom": 32, "magnetic_order": "none"}, "notes_on_the_results": {"notes": ["Within 1.5 eV of the Fermi level the density of states, per eV and atom and averaged over about 0.1 eV, is highest (0.28) at +0.25 eV. Within 1.5 eV of the Fermi level it is lowest (0.23) at +0.95 eV.", "The rest of the states lies in shells that aren't named, such as most elements' outer s, or in no orbital, as between the atoms. At the Fermi level it is so large that the named shells are a poor description. Most metals' empty p shells aren't projected on, so their neighbours' counts and shares take in part of that weight."]}, "run_times": {"this_property": ["Our DFT code, r²SCAN single point with density of states (10 atoms, 9×9×9 k-mesh, 4,352-point k-mesh for the density of states): 45 s on 16 vCPUs (AMD EPYC)."]}}